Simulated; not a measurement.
{"formula": "CaZrGeO5", "space_group": "P-1", "property": "point defect", "of": {"defect": "Ca vacancy"}, "method": {"name": "r²SCAN supercell at one k-point, searched from several starting structures in PBEsol, corrected for its size, and set against HSE06's band edges", "program": "VASP 6.6.1, with our DFT code for the band edges and the permittivity, and pydefect 0.10.1 for the correction", "known_error": "This sort of defect wasn't checked systematically, but donors' levels deeper than 0.1 eV were 0.4 eV from measured ones on average, and anion vacancies' 0.6 eV; formation energies were 0.5 eV off for Schottky and Frenkel pairs, nearly all in halides, and a like calculation of neutral oxygen vacancies was 0.8 eV off."}, "notes": ["Charges from +4 to −2 were calculated, in a supercell of 80 atoms whose images lie 10.5 Å apart. There, at one mean-value k-point, away from Γ, VASP relaxed 63 defect structures with PBEsol, and then, with r²SCAN, the best at each charge that the defect held. A relaxation stops, often at its first step in the second functional, once it is predicted to gain under 4 meV more in the first or 8 meV in the second, and that gain is counted. One that runs out of steps may have up to 50 meV left. The size correction (after Kumagai and Oba) uses a static permittivity of 13 to 20 by axis.", "Each charge's spin was chosen at a k-point that splits degenerate levels, and in PBEsol unless another came close there, so a higher one may be the true one. Only the nearest neighbours are listed, so longer bonds may be left out.", "The remaining notes are on the crystal's structure and ground state.", "The gap in r²SCAN is typically 20 to 30% too narrow, by our tests."], "caution": "Some of these results are doubtful; see the notes after them.", "structure": {"cell": {"a": 5.579, "b": 5.79, "c": 7.469, "alpha": 104.42, "beta": 101.78, "gamma": 107.29}, "sites": [["Ca", "2i", 0.3462, 0.6811, 0.2052], ["Zr", "1a", 0, 0, 0], ["Zr", "1b", 0, 0, 0.5], ["Ge", "2i", 0.3148, 0.6747, 0.7508], ["O", "2i", 0.0734, 0.6627, 0.8728], ["O", "2i", 0.1028, 0.9303, 0.2509], ["O", "2i", 0.2829, 0.3748, 0.6045], ["O", "2i", 0.3112, 0.891, 0.6251], ["O", "2i", 0.3975, 0.2459, 0.0567]], "relaxed_in": "r²SCAN", "starting_structure": "a calculated one from the Materials Project"}, "values": {"stable_charges": null, "transition_levels": null, "formation_energy_with_fermi_level_at_valence_band_top_eV": null, "formation_energy_with_fermi_level_in_mid_gap_eV": null}, "ground_state": {"method": "r²SCAN", "program": "our DFT code", "energy_above_hull_meV_per_atom": 10, "magnetic_order": "none"}, "notes_on_the_results": {"notes": ["The band edges are HSE06's, by our DFT code, 5.7 eV apart. Aligned by the mean electrostatic potential, HSE06's valence-band top lies 0.77 eV below r²SCAN's, and its conduction-band bottom 0.36 eV above r²SCAN's, whose gap is 4.54 eV with the supercell's settings. Unless it is said below, a deep level stays put while those edges move, so its depth changes by that edge's shift.", "The defect's levels aren't settled, since at a charge of +2 the whole cell rearranged. Started from the same rearrangement, the perfect supercell gains nothing that matters in PBEsol, so the rearrangement is the defect's own, and reaches too far for this cell.", "The study goes on without counting those runs of the defect, so none of the numbers below is settled. As the Fermi level rises through the gap, the defect's charge goes from +3 to +2, then +1, then 0, then −1, then −2. (+3/+2) lies 0.26 eV above the valence-band top and 5.40 eV below the conduction-band bottom. (+2/+1) lies 1.13 eV above the valence-band top and 4.54 eV below the conduction-band bottom. (+1/0) lies 1.35 eV above the valence-band top and 4.32 eV below the conduction-band bottom. (0/−1) lies 1.37 eV above the valence-band top and 4.30 eV below the conduction-band bottom. (−1/−2) lies 1.43 eV above the valence-band top and 4.23 eV below the conduction-band bottom.", "At a charge of −2, its 7 nearest O (at first 2.27 to 2.69 Å away) move by 0.1 to 0.3 Å outwards. At a charge of −1, with one unpaired electron and 81% of the atoms' spin on one O, its 7 nearest O (at first 2.27 to 2.69 Å away) move by up to 0.3 Å outwards. At a charge of 0, its 7 nearest O (at first 2.27 to 2.69 Å away) move by up to 0.4 Å outwards and 0.3 Å inwards, and two O have formed a bond of 1.49 Å. At a charge of +1, with one unpaired electron and 92% of the atoms' spin on two O, one O atom nearby moves 1.6 Å towards the site, and then has 1 O at 1.35 Å, while one other O atom moves 0.9 Å towards the site. At a charge of +2, with two unpaired electrons and 94% of the atoms' spin on two O, one O atom nearby moves 1.4 Å towards the site, and then has 1 O at 1.22 Å, while 3 other O atoms move 0.8 to 1.3 Å.", "Formation energy, not settled: 1.21 eV with the Fermi level in mid-gap (1.34 eV at the valence-band top and −4.45 eV at the conduction-band bottom), under the conditions of growth that favour the defect most, with a chemical potential, counted from the element at 0 K, of −5.98 eV for Ca, in equilibrium with O₂ gas at 1000 K and 1 bar, solid CaGeO₃ from the Materials Project and solid CaGe₂O₅ from the Materials Project. Under the conditions that favour it least, it costs 1.90 eV more. Where the energy is below zero, the defect would form until it had moved the Fermi level. These energies put the crystal 10 meV per atom above its competing phases of other formulas, which is within the functional's error, so it is taken as level with them, which narrows the chemical potentials' range or fixes them.", "At a charge of −1 the defect can capture an electron from the conduction-band bottom, which frees 4.23 eV. Its luminescence isn't settled, since its levels aren't, so these numbers are only for information. The atoms then move, by 3.0 amu^½ Å in mass-weighted distance, and give 1.68 eV to phonons, so the emission peaks at 2.55 eV. Of that relaxation, 0.42 eV is the correction for the cell's size, mostly for the ions' polarisation beyond it. The motion and its forces are only those within the cell. By the forces that set off that motion, the phonons' mean energy is 55 meV, and so the Huang–Rhys factor is 31. That makes the band 0.71 eV wide at half its height in the cold, and 0.81 eV at 300 K. The two states' parabolas cross 0.97 eV up, which is the classical barrier to capture without light. Any error in HSE06's gap passes into these energies.", "At a charge of +4 and +2 at least one starting structure didn't settle, or rearranged the whole cell, and is left out. At a charge of 0 or above, the vacancy's holes can bond the anions around it in many ways. So further starting structures brought those anions together, or moved one towards the empty site. The most promising new structures, if any, were also relaxed in r²SCAN, and count where it finds them clearly lower. A still lower one isn't ruled out. That near the valence-band top, and at so high a charge, (+3/+2) may not lie in the gap at all, given the error of the correction for the cell's size.", "These further numbers aren't settled. Another state at a charge of +2 isn't counted, since the whole cell rearranged. If it is counted, then by r²SCAN's own states, at +4, +3, +2, +1, 0, −1 and −2, (+2/−1) lies 1.43 eV above the valence-band top."]}, "run_times": {"this_property": ["Our DFT code, r²SCAN single point (16 atoms, 48 k-points): 13 s on 4 vCPUs (AMD EPYC).", "Our DFT code, HSE06 single point with band energies (16 atoms, 36 k-points, bands at 2 k-points): 76 s on 16 vCPUs (AMD EPYC).", "Our DFT code, r²SCAN single point with band energies (16 atoms, 120 k-points, bands at 4 k-points): 9 s on 16 vCPUs (AMD EPYC).", "Our DFT code, r²SCAN DFPT Γ-point phonons, permittivity and Born charges with their ground state (16 atoms, 48 k-points, further k-points of its own for the field's response): 41 s on 16 vCPUs (AMD EPYC).", "pydefect, finite-size charge corrections, 57 runs: 2 to 4 s each on 4 vCPUs, summing to 2.3 min.", "Its runs, timed or not, include those on the perfect crystal, and any on an element, but not those behind its hull of competing phases."]}}